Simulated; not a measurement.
{"formula": "BaCdS2", "space_group": "Pnma", "property": "refractive index and optical absorption", "method": {"name": "r²SCAN+rVV10 by independent particles, moved to HSE06's gap, without excitons, local fields, phonons or spin–orbit coupling", "program": "dft", "known_error": "In our tests on 54 crystals with direct gaps over 1.2 eV, it missed the refractive index measured below the gap by 3% on average, while Abbe numbers were about a quarter too high, and absorption near the edge was often only half the measured."}, "notes": ["The onsets share the error of HSE06's gap. In our tests on 150 semiconductors to which it gave 1 to 4 eV, HSE06 missed the measured gap by 0.3 eV on average, and was up to about 1 eV too narrow in ionic ones.", "The remaining notes are on the crystal's structure and ground state.", "The gap in r²SCAN+rVV10 is typically 20 to 30% too narrow, by our tests."], "caution": "The crystal's structure or ground state is in some doubt; see the notes after the results.", "values": {"refractive_index_at_long_wavelengths": 2.34, "electronic_permittivity": 5.46, "refractive_index_at_589_nm": 2.47, "refractive_index_at_589_nm_by_polarisation": {"along a": 2.49, "along b": 2.46, "along c": 2.48}, "birefringence_at_long_wavelengths": 0.012, "birefringence_at_589_nm": 0.027, "abbe_number": null, "onset_of_direct_absorption_at_1_per_μm_eV": 2.89, "onset_above_band_gap_eV": 0.25, "onset_of_direct_absorption_at_10_per_μm_eV": 3.6, "direct_absorption_at_589_nm_per_μm": 0, "efficiency_of_an_ideal_solar_cell_0.5_μm_thick_by_direct_absorption_percent": 6.3}, "structure": {"cell": {"a": 7.245, "b": 4.188, "c": 13.873}, "sites": [["Ba", "4c", 0.1296, 0.25, 0.142], ["Cd", "4c", 0.3866, 0.25, 0.8915], ["S", "4c", 0.1113, 0.25, 0.7452], ["S", "4c", 0.233, 0.25, 0.4762]], "relaxed_in": "r²SCAN+rVV10", "starting_structure": "a calculated one from the Materials Project"}, "ground_state": {"method": "r²SCAN+rVV10", "program": "dft", "energy_above_hull_meV_per_atom": 12, "magnetic_order": "none"}, "notes_on_the_results": {"notes": ["Every transition is moved up by 0.53 eV, which makes the least direct gap 2.65 eV, as in HSE06. That is also its band gap.", "The transition across r²SCAN+rVV10's least direct gap, at Γ, is forbidden or nearly so: its Kane energy 2|p|²/m is under 0.01 eV. The first transition at that point whose mean Kane energy is 1 eV or more lies 0.07 eV higher.", "Some polarisation reaches 1 per μm at 2.74 eV, and at 3.07 eV all of them do, a spread of 0.33 eV. By axis, it is first reached at 2.74 eV along a, 2.96 eV along b and 3.07 eV along c.", "Up to 10 eV, the mean ε₂, smoothed, has a peak of 7.7 at 6.1 eV.", "The mean index rises by 0.1280 from 656 to 486 nm, for an Abbe number of 11.5, which doesn't count, since the crystal absorbs at or near those wavelengths.", "Sunlight (AM1.5G) offers 4.6 mA/cm² above the band gap of 2.65 eV, of which a film 500 nm thick on a mirror, with no reflection at its front, absorbs 2.9. With only the radiative loss of a perfect absorber with that gap, a film's efficiency would be 6.3%.", "The remaining notes are on the crystal's structure and ground state.", "The crystal's relaxation moved far from the starting structure.", "Learned potentials relaxed some other structures of this formula and put them higher, and DFT didn't calculate them, so one may still be lower."]}, "run_times": {"this_property": ["HSE06 single point with band energies (16 atoms, 30 k-points, bands at 4 k-points): 48 s on 16 vCPUs (AMD EPYC).", "r²SCAN+rVV10 single point with independent-particle optics, 2 runs (16 atoms, 48 k-points): 35 s (1 k-point for the optics, 49 empty bands) and 10 min (96 empty bands) on 4 vCPUs (AMD EPYC).", "Together these used 57 vCPU-minutes."]}}